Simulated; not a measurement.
{"formula": "TlBa4SbO8", "space_group": "Cmmm", "property": "refractive index and optical absorption", "method": {"name": "r²SCAN by independent particles, moved to HSE06's gap, without excitons, local fields, phonons or spin–orbit coupling", "program": "dft", "known_error": "In our tests on 54 crystals with direct gaps over 1.2 eV, it missed the refractive index measured below the gap by 3% on average, while Abbe numbers were about a quarter too high, and absorption near the edge was often only half the measured."}, "notes": ["If p, d or f levels of Tl and Sb form a band edge, spin–orbit coupling mixes them, which can brighten a weak or forbidden transition, though not one that parity forbids, and can shrink the spread between polarisations.", "The onsets share the error of HSE06's gap. In our tests on 31 oxides and halides of Zn, Cd, Ga, In, Ge, Sn or Sb, HSE06's gap was nearly always narrower than the measured one, by 0.55 eV on average.", "The remaining notes are on the crystal's structure and ground state.", "The gap in r²SCAN is typically 20 to 30% too narrow, by our tests."], "values": {"refractive_index_at_long_wavelengths": 1.99, "electronic_permittivity": 3.95, "refractive_index_at_589_nm": 2.04, "refractive_index_at_589_nm_by_polarisation": {"along a": 2.0, "along b": 2.1, "along c": 2.0}, "birefringence_at_long_wavelengths": 0.092, "birefringence_at_589_nm": 0.104, "abbe_number": 28, "onset_of_direct_absorption_at_1_per_μm_eV": 4.1, "onset_above_band_gap_eV": 0.82, "onset_of_direct_absorption_at_10_per_μm_eV": 4.49, "direct_absorption_at_589_nm_per_μm": 0, "efficiency_of_an_ideal_solar_cell_0.5_μm_thick_by_direct_absorption_percent": 0.0}, "structure": {"cell": {"a": 6.05, "b": 13.126, "c": 6.068}, "sites": [["Tl", "2a", 0, 0, 0], ["Ba", "4i", 0, 0.3567, 0], ["Ba", "4j", 0, 0.1448, 0.5], ["Sb", "2c", 0.5, 0, 0.5], ["O", "4i", 0, 0.1628, 0], ["O", "4j", 0, 0.3454, 0.5], ["O", "8o", 0.268, 0, 0.27]], "relaxed_in": "r²SCAN", "starting_structure": "a calculated one, made by putting other elements into a structure from the Materials Project or the Crystallography Open Database and relaxing it with the learned potential PET-OMat"}, "ground_state": {"method": "r²SCAN", "program": "dft", "energy_above_hull_meV_per_atom": 0, "magnetic_order": "none"}, "notes_on_the_results": {"notes": ["Every transition is moved up by 0.92 eV, which makes the least direct gap 3.74 eV, as in HSE06. The band gap in HSE06 is 3.28 eV, and without phonons nothing is absorbed between the two.", "The transition across r²SCAN's least direct gap, at Γ, is forbidden or nearly so: its Kane energy 2|p|²/m is under 0.01 eV. The first transition at that point whose mean Kane energy is 1 eV or more lies 0.40 eV higher.", "Direct absorption that is under 1 per μm, but can still matter in a thick piece, begins at the least direct gap of 3.74 eV.", "Some polarisation reaches 1 per μm at 4.07 eV, and at 4.15 eV all of them do, a spread of 0.08 eV. By axis, it is first reached at 4.13 eV along a, 4.07 eV along b and 4.15 eV along c.", "Up to 11 eV, the mean ε₂, smoothed by 0.1 eV, has peaks of 1.9 at 5.2 eV, 4.5 at 7.4 eV and 4.8 at 8.8 eV."]}, "run_times": {"this_property": ["HSE06 single point with band energies (14 atoms, 36 k-points, bands at 4 k-points): 23 s on 16 vCPUs (Intel Xeon).", "r²SCAN single point with independent-particle optics (14 atoms, 96 k-points, 48-point k-mesh for the optics, 127 bands, k·p interpolation between the k-points): 78 s on 4 vCPUs (Intel Xeon).", "r²SCAN single point with independent-particle optics (14 atoms, 96 k-points, 1 k-point for the optics, 45 empty bands): 35 s on 4 vCPUs (Intel Xeon).", "Together these used 14 vCPU-minutes."]}}